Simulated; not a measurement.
{"formula": "Cu2ZnO4", "space_group": "R3m", "property": "electric field gradients and quadrupole couplings", "method": {"name": "r²SCAN", "program": "dft", "known_error": "In our tests on 74 crystals, none a known magnet or with a U, 83 quadrupole couplings lay typically 10% from the measured ones, but small ones can be far off, and in four salts with nearly degenerate d orbitals Fe's Mössbauer splittings were mostly 1.6 to 3 times too large."}, "notes": ["The gradients are for atoms at rest. Vzz is the tensor's principal value of largest size. A coupling is the size of eQVzz/h, for the isotope's tabulated quadrupole moment Q (Stone, IAEA, INDC(NDS)-0833, 2021). A site's number counts its element's sites in the structure's order.", "The gradients are those of the magnetic state, whose order, uneven filling of the orbitals or slight distortion can give a site a gradient or an asymmetry that the structure's symmetry forbids. Where it makes a site's atoms differ, the largest is given. An NQR line leaves out the hyperfine field of that order, which would split it.", "The remaining notes are on the crystal's structure and ground state.", "Without a U, r²SCAN can turn an insulating oxide or halide with moments into a metal.", "r²SCAN can give a metal moments that are too large, or that the real one lacks, and can choose the wrong order."], "structure": {"cell": {"a": 5.829, "c": 14.469}, "sites": [["Cu", "3a", 0, 0, 0], ["Cu", "9b", 0.1672, 0.8328, 0.2093], ["Zn", "3a", 0, 0, 0.3772], ["Zn", "3a", 0, 0, 0.7535], ["O", "3a", 0, 0, 0.136], ["O", "3a", 0, 0, 0.6165], ["O", "9b", 0.1544, 0.8456, 0.4664], ["O", "9b", 0.1773, 0.8227, 0.9539]], "relaxed_in": "r²SCAN", "starting_structure": "a calculated one from the Materials Project"}, "values": {"sites": {"Cu1": {"Vzz_1e21_V_per_m2": -2.69, "asymmetry": 0.0, "Vzz_axis": "along c (towards a neighbouring O)", "isotope": "63Cu", "quadrupole_coupling_size_MHz": 14.3, "highest_NQR_line_MHz": 7.15}, "Cu2": {"Vzz_1e21_V_per_m2": 2.02, "asymmetry": 0.24, "Vzz_axis": "towards a neighbouring O", "isotope": "63Cu", "quadrupole_coupling_size_MHz": 10.7, "highest_NQR_line_MHz": 5.42}, "Zn1": {"Vzz_1e21_V_per_m2": -0.92, "asymmetry": 0.0, "isotope": "67Zn", "quadrupole_coupling_size_MHz": 2.71, "highest_NQR_line_MHz": 0.814}, "Zn2": {"Vzz_1e21_V_per_m2": 0.85, "asymmetry": 0.0, "isotope": "67Zn", "quadrupole_coupling_size_MHz": 2.51, "highest_NQR_line_MHz": 0.754}, "O1": {"Vzz_1e21_V_per_m2": 0.45, "asymmetry": 0.0, "isotope": "17O", "quadrupole_coupling_size_MHz": 0.28, "highest_NQR_line_MHz": 0.084}, "O2": {"Vzz_1e21_V_per_m2": 1.58, "asymmetry": 0.0, "isotope": "17O", "quadrupole_coupling_size_MHz": 0.978, "highest_NQR_line_MHz": 0.293}, "O3": {"Vzz_1e21_V_per_m2": -4.78, "asymmetry": 0.27, "isotope": "17O", "quadrupole_coupling_size_MHz": 2.96, "highest_NQR_line_MHz": 0.875}, "O4": {"Vzz_1e21_V_per_m2": 3.94, "asymmetry": 0.33, "isotope": "17O", "quadrupole_coupling_size_MHz": 2.44, "highest_NQR_line_MHz": 0.718}}}, "ground_state": {"method": "r²SCAN", "program": "dft", "energy_above_hull_meV_per_atom": 85, "magnetic_order": "antiferromagnetic"}, "notes_on_the_results": {"notes": ["By Löwdin's projections, Cu1's d orbitals hold 9.21 electrons, and dxy + dx²−y² − (dxz + dyz)/2 − dz² is −0.06, with z along the axis of Vzz; Cu2's d orbitals hold 9.03 electrons, and dxy + dx²−y² − (dxz + dyz)/2 − dz² is +0.02, with z along the axis of Vzz. These counts move charge from anions to cations, so they compare only between sites with like neighbours, and to about 0.03 electron. A positive imbalance makes Vzz more positive, but uneven p orbitals, which aren't counted, often outweigh it.", "At Zn1, Zn2, O1, O2, O3 and O4, a coarser mesh of k-points may change the gradient by up to a quarter, or by 0.04 × 10²¹ V/m² where it is small.", "The remaining notes are on the crystal's structure and ground state.", "The crystal lies 85 meV per atom above another structure of this formula, one from the Materials Project in space group Fd-3m."]}, "run_times": {"this_property": ["r²SCAN single point with electric field gradients, 2 runs (28 atoms, spin-polarised): 87 s (196 k-points) and 1.8 min (392 k-points) on 16 vCPUs (AMD EPYC).", "r²SCAN single point (28 atoms, 392 k-points, spin-polarised): 2.4 min on 16 vCPUs (AMD EPYC).", "Together these used 91 vCPU-minutes."]}}